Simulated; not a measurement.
{"property": "formation energy and charge levels of a defect in a 2D semiconductor or insulator", "host": "monolayer WSe₂ (2H)", "formula": "WSe2", "defect": "Ti on a site of W beside a vacancy on a site of Se", "symbol": "Ti_W–v_Se", "series": ["Atoms on a site of W, beside a vacancy on a site of Se, in monolayer WSe₂, with what is put in changing", "Monolayers with Ti on the site of a cation beside a vacancy on the site of an anion, with the host changing"], "method": "Plane-wave PAW DFT in our DFT code, on a free-standing monolayer that repeats only in its plane, with no symmetry and no vibrations. r²SCAN+rVV10 made 68 rough relaxations in a cell of 48 sites at one k-point, from different sites, remade bonds, random moves and net spins, and from the lowest neutral shapes among 120 relaxations in the learned potential PET-MAD and in another. r²SCAN+rVV10 relaxed the lowest few at each charge in the main cell of 108 sites at Γ, and HSE06, which has no dispersion here, relaxed the lowest few of those, and each charge's shape at the next. r²SCAN+rVV10 also tried HSE06's lowest. rev-vdW-DF2 relaxed only r²SCAN+rVV10's lowest, or failing that HSE06's. Each of these three functionals has its own lattice, which is held. Forces were brought under 0.025 eV/Å. The charges from −2 to +2 were tried. The screened hybrid is a single point on HSE06's structure. It is r²SCAN with a share of exact exchange that follows the sheet's calculated screening, from 6% at short range to 100% at long range. Spin–orbit coupling is only in the values that name it, which are single points with any moment along the normal. Each listed charge's lowest state in the main cell was tested by our DFT code's search for lower electronic states. A charged cell is corrected to a lone defect by our own form of the dielectric-slab correction (after Komsa and others, Phys. Rev. X 4, 031044), with r²SCAN+rVV10's static polarisabilities and the far atoms' potentials.", "lab_check_and_known_error": "This kind missed its lab check for levels, sites and ionisation energies, and passed it for the type of doping. The levels were measured by tunnelling in Mo and W dichalcogenides on substrates, while these sheets are free, and are themselves uncertain by 0.1 to 0.35 eV. With spin–orbit shifts added, HSE06's one-electron levels missed 21 measured depths by 0.30 eV on average (14% of the gap, against a mark of 10%), mostly by being shallower, and ordered 87% of clearly different pairs rightly. Its charge transition levels missed 12 by 0.29 eV (15%), the screened hybrid's by 0.27 (14%), and both ordered only 55% rightly. HSE06 had the measured type of doping in 24 of 26 cases, and the site, shape or spin in 10 of 14, some of them measured on thicker crystals, and two hosts' ionisation energies missed by 3% on average. Before doubtful measurements were set aside those were 25 of 29, 10 of 15 and, for three hosts, 6%. No formation energy was checked against a measurement. In r²SCAN+rVV10, and mostly in Mo and W dichalcogenides, a cell about twice as large moved formation energies and levels by 0.02 eV on average (under 1% of the mean energy or gap), though a shallow carrier's can move by 0.2. In that functional VASP repeated 49 formation energies to 0.02 eV on average (0.7% of their mean size), and 99 levels to under 0.01 eV (0.3% of the gap). In 59 cases from across this kind, a search with three times the starts found an HSE06 state that was over 0.1 eV lower (4% of a typical gap) at 10 of 195 charges, by up to 0.85 eV, though at none in a Mo or W dichalcogenide.", "definitions": "A defect counts as named while its guests stay near their sites and no other atom leaves its own by most of a bond. Other defects of the same atoms, such as swaps, weren't searched in full. Charge transition levels are thermodynamic, between the lowest shapes and spins found at each charge, and include the weakly screened energy of charging a sheet in vacuum. Of the band gaps, only the screened hybrid's and G₀W₀'s have that energy too, so a level just beyond another method's edge (a negative depth) can be inside a free sheet's gap. The screened hybrid's depths can be a few tenths of an eV too large, as its gap is mostly wider than G₀W₀'s and lacks spin–orbit coupling. A substrate or a dielectric would narrow the gap, and make donors and acceptors shallower. A carrier spreads over the cell if its mean weight on the outer half of the atoms is over 60% of that on all. A charge that is only such a carrier isn't counted, and a method that doesn't hold a charge has no value for its levels. A defect that is positive at mid-gap acts as a donor, and one that is negative as an acceptor, while a neutral one may still be a deep trap. There two charges are given where a level lies within 0.1 eV, and a neutral defect's spread carrier counts as given up. The screening length is 2π times the in-plane polarisability. One-electron levels are Kohn–Sham eigenvalues above that method's valence band, aligned by the far atoms with no charge correction. They're among the ten bands on either side of the last filled one, less those that spread over the cell. Without spin or spin–orbit coupling each holds two electrons. HSE06's solid reservoirs have r²SCAN+rVV10's cells, which are scaled to its own minimum unless they hold layers, chains or molecules. In a limit that is rich in one of the host's elements, the monolayer sets the other's, and no further compound is considered. A method in which the monolayer is unstable against its elements has no such limits. Heights count from the bent sheet, and nearest atoms are in Å from the defect's middle, with z along the normal. Moments are Hirshfeld's. A small v is a vacancy.", "notes": ["Ti_W–v_Se(+1) is counted, in r²SCAN+rVV10 and the runs that start from it, with a net spin of 3 μB.", "Ti_W–v_Se(+1) has another spin within 0.05 eV in HSE06, so its spin is undecided.", "Ti_W–v_Se(0) has another spin within 0.05 eV in HSE06, so its spin is undecided.", "In r²SCAN+rVV10 the level to the charge +2 lies well inside the valence band, and isn't listed.", "In the screened hybrid the charge +1 is stable over less than 0.15 eV, which is within the method's error."], "host_values": {"lattice_constants_Å": {"HSE06": [3.287], "r²SCAN+rVV10": [3.299], "rev-vdW-DF2": [3.304]}, "bonds_in_HSE06_Å": {"W–Se": [2.52]}, "band_gap_eV": {"HSE06": 2.08, "screened hybrid": 2.58, "r²SCAN+rVV10": 1.7, "rev-vdW-DF2": 1.6, "r²SCAN+rVV10 with spin–orbit coupling": 1.41, "G₀W₀ from r²SCAN, on HSE06's structure": 2.35}, "valence_band_from_the_vacuum_eV": {"HSE06": -5.47, "screened hybrid": -5.77, "r²SCAN+rVV10": -5.34, "rev-vdW-DF2": -5.31, "r²SCAN+rVV10 with spin–orbit coupling": -5.09}, "static_screening_length_in_r²SCAN+rVV10_Å": 44.1, "formation_energy_eV_per_formula_unit": {"HSE06": -1.94, "r²SCAN+rVV10": -1.62, "rev-vdW-DF2": -1.48}}, "formation_energy_when_neutral_eV": {"from hcp Ti, bcc W and solid Se (P3_121)": {"HSE06": 2.1, "r²SCAN+rVV10": 1.9, "rev-vdW-DF2": 1.92}, "on the two limits": "They are lower bounds, since a guest's own compounds with the host's elements may form first, which can raise them by several eV.", "W-rich, with Ti from hcp Ti": {"HSE06": 1.13, "r²SCAN+rVV10": 1.09, "rev-vdW-DF2": 1.18}, "Se-rich, with Ti from hcp Ti": {"HSE06": 0.16, "r²SCAN+rVV10": 0.28, "rev-vdW-DF2": 0.44}}, "energy_to_part_it_into_its_two_neutral_defects_eV": {"HSE06": 0.13, "r²SCAN+rVV10": 0.11, "rev-vdW-DF2": 0.1}, "charge_with_the_Fermi_level_at_mid_gap": {"HSE06": "-1", "screened hybrid": "-1", "r²SCAN+rVV10": "-1", "rev-vdW-DF2": "-1"}, "charges_stable_within_the_gap": {"HSE06": [0, -1, -2], "screened hybrid": [1, 0, -1, -2]}, "charge_transition_levels": [{"transition": "(+1/0)", "caution": "Some of these results are doubtful; see the notes after them.", "from_the_vacuum_eV": {"HSE06": -5.6, "screened hybrid": -5.63, "r²SCAN+rVV10": -5.58}, "above_the_valence_band_eV": {"HSE06": -0.12, "screened hybrid": 0.14, "r²SCAN+rVV10": -0.24}, "below_the_conduction_band_eV": {"HSE06": 2.2, "screened hybrid": 2.44, "r²SCAN+rVV10": 1.94}, "notes_on_the_results": {"caution": ["At the charge +1, r²SCAN+rVV10 has another shape or spin than HSE06, and rev-vdW-DF2 starts from that."]}}, {"transition": "(0/-1)", "from_the_vacuum_eV": {"HSE06": -4.76, "screened hybrid": -4.76, "r²SCAN+rVV10": -4.73, "rev-vdW-DF2": -4.75, "r²SCAN+rVV10 with spin–orbit coupling": -4.64}, "above_the_valence_band_eV": {"HSE06": 0.72, "screened hybrid": 1.01, "r²SCAN+rVV10": 0.62, "rev-vdW-DF2": 0.57, "r²SCAN+rVV10 with spin–orbit coupling": 0.45}, "below_the_conduction_band_eV": {"HSE06": 1.36, "screened hybrid": 1.57, "r²SCAN+rVV10": 1.08, "rev-vdW-DF2": 1.03, "r²SCAN+rVV10 with spin–orbit coupling": 0.96}}, {"transition": "(-1/-2)", "from_the_vacuum_eV": {"HSE06": -3.88, "screened hybrid": -3.9, "r²SCAN+rVV10": -3.9, "rev-vdW-DF2": -3.97, "r²SCAN+rVV10 with spin–orbit coupling": -3.88}, "above_the_valence_band_eV": {"HSE06": 1.6, "screened hybrid": 1.86, "r²SCAN+rVV10": 1.45, "rev-vdW-DF2": 1.35, "r²SCAN+rVV10 with spin–orbit coupling": 1.21}, "below_the_conduction_band_eV": {"HSE06": 0.48, "screened hybrid": 0.71, "r²SCAN+rVV10": 0.25, "rev-vdW-DF2": 0.25, "r²SCAN+rVV10 with spin–orbit coupling": 0.2}}], "agreement_of_the_methods": "HSE06, r²SCAN+rVV10 and rev-vdW-DF2 agree on the sign of the formation energy from the elements, and span 0.20 eV, or 10% of the largest. HSE06, screened hybrid, r²SCAN+rVV10 and rev-vdW-DF2 agree on its charge at mid-gap. From the vacuum, the 3 functionals' (+1/0) levels span 0.05 eV, or 2% of HSE06's gap. From the vacuum, the 4 functionals' (0/-1) levels span 0.03 eV, or 1% of HSE06's gap. From the vacuum, the 4 functionals' (-1/-2) levels span 0.09 eV, or 4% of HSE06's gap.", "states": [{"charge": 1, "method": "HSE06", "net_spin_μB": 1, "structure": "One Ti lies 0.15 Å along the normal and 0.30 Å sideways from a site of W, with 5 Se at 2.46 (×2) and 2.49 (×3) Å and 6 W at 3.06 (×2), 3.32 (×2) and 3.67 (×2) Å. A site of Se is empty, and around it W–W is 3.38 Å, against 3.29 Å in the perfect sheet. The two sites are 2.52 Å apart.", "largest_moments_μB": ["Ti 0.19", "W 0.15", "W 0.15"], "Bader_charges_e": ["Ti +1.58"], "one_electron_levels_in_the_gap_eV": {"HSE06": ["0.77: up, empty, 54% on W, 34% on Se, 13% on Ti", "1.55: up, empty, 64% on W, 28% on Se, 8% on Ti", "1.69: up, empty, 41% on W, 30% on Ti, 29% on Se", "1.97: up, empty, 63% on W, 31% on Se, 6% on Ti", "0.43: down, empty, 59% on W, 33% on Se, 8% on Ti", "0.68: down, empty, 48% on W, 36% on Se, 16% on Ti", "1.36: down, empty, 67% on W, 29% on Se", "1.84: down, empty, 37% on Ti, 36% on W, 27% on Se"]}, "charge_correction_eV": 0.73, "nearest_atoms": ["Ti 0.00 -1.10 -0.20", "Se 0.00 1.04 -1.46", "Se -1.63 -1.72 1.57", "Se 1.63 -1.72 1.57", "Se 1.72 -1.83 -1.80", "Se -1.72 -1.83 -1.80", "W -1.69 2.16 -0.11", "W 1.69 2.16 -0.11", "W 1.65 -3.67 -0.05", "W -1.65 -3.67 -0.05", "Se 3.21 1.10 1.59", "Se -3.21 1.10 1.59", "Se -1.62 3.93 1.64", "Se 1.62 3.93 1.64", "W 3.30 -0.79 -0.08", "W -3.30 -0.79 -0.08", "Se 0.00 -4.64 -1.70"], "next_states_found": [{"higher_by_eV": {"HSE06": 0.02}, "net_spin_μB": 3, "structure": "One Ti lies 0.08 Å along the normal and 0.05 Å sideways from a site of W, with 5 Se at 2.49 (×2), 2.51 (×2) and 2.54 Å and 6 W at 3.23, 3.30, 3.32, 3.35, 3.37 and 3.41 Å. A site of Se is empty, and around it W–W is 3.28 Å, against 3.29 Å in the perfect sheet. The two sites are 2.52 Å apart."}, {"higher_by_eV": {"HSE06": 0.06}, "net_spin_μB": 1, "structure": "One Ti lies 0.09 Å along the normal and 0.06 Å sideways from a site of W, with 5 Se at 2.48 (×2), 2.50, 2.52 and 2.54 Å and 6 W at 3.22, 3.30 (×2), 3.36, 3.38 and 3.41 Å. A site of Se is empty, and around it W–W is 3.28 Å, against 3.29 Å in the perfect sheet. The two sites are 2.52 Å apart."}]}, {"charge": 0, "method": "HSE06", "net_spin_μB": 2, "structure": "One Ti lies 0.11 Å along the normal and 0.11 Å sideways from a site of W, with 5 Se at 2.48 (×2) and 2.51 (×3) Å and 6 W at 3.20 (×2), 3.30 (×2) and 3.42 (×2) Å. A site of Se is empty, and around it W–W is 3.16 Å, against 3.29 Å in the perfect sheet. The two sites are 2.52 Å apart.", "largest_moments_μB": ["Ti 0.47", "W 0.38", "W 0.32", "Se 0.13", "W 0.13", "W 0.12"], "Bader_charges_e": ["Ti +1.56"], "one_electron_levels_in_the_gap_eV": {"HSE06": ["1.67: up, empty, 66% on W, 27% on Se, 7% on Ti", "1.80: up, empty, 43% on W, 30% on Se, 27% on Ti", "0.59: down, empty, 58% on W, 32% on Se, 10% on Ti", "0.81: down, empty, 50% on W, 33% on Se, 17% on Ti", "1.93: down, empty, 72% on W, 24% on Se", "2.06: down, empty, 44% on W, 31% on Se, 25% on Ti"], "r²SCAN+rVV10 with spin–orbit coupling": ["0.15: empty", "0.29: empty", "1.10: empty", "1.26 (×2): empty", "1.41: empty"]}, "nearest_atoms": ["Ti 0.00 -1.00 -0.18", "Se 1.61 -1.79 1.57", "Se -1.62 -1.79 1.57", "Se 1.68 -1.89 -1.77", "Se -1.69 -1.89 -1.77", "Se 0.00 0.97 -1.72", "W 1.58 2.03 -0.14", "W -1.58 2.03 -0.14", "Se -3.16 1.01 1.57", "Se 3.16 1.02 1.57", "W 1.63 -3.75 -0.04", "W -1.63 -3.75 -0.04", "Se -1.59 3.81 1.61", "Se 1.59 3.81 1.61", "W 3.29 -0.89 -0.07", "W -3.30 -0.90 -0.07"], "next_states_found": [{"higher_by_eV": {"HSE06": 0.03}, "net_spin_μB": 0, "structure": "One Ti lies 0.11 Å along the normal and 0.17 Å sideways from a site of W, with 5 Se at 2.44, 2.47, 2.50 (×2) and 2.53 Å and 6 W at 3.14, 3.20 (×2), 3.39, 3.42 and 3.54 Å. A site of Se is empty, and around it W–W is 3.27 Å, against 3.29 Å in the perfect sheet. The two sites are 2.52 Å apart. Its moments are opposed (a broken-symmetry state), so this isn't a true gap between multiplets."}]}, {"charge": -1, "method": "HSE06", "net_spin_μB": 1, "structure": "One Ti lies 0.09 Å along the normal and 0.08 Å sideways from a site of W, with 5 Se at 2.49 Å and 6 W at 3.23 (×2), 3.28 (×2) and 3.37 (×2) Å. A site of Se is empty, and around it W–W is 3.23 Å, against 3.29 Å in the perfect sheet. The two sites are 2.52 Å apart.", "largest_moments_μB": ["W 0.28", "W 0.28", "Ti 0.26", "Se 0.12"], "Bader_charges_e": ["Ti +1.55"], "one_electron_levels_in_the_gap_eV": {"HSE06": ["0.19: up, filled, 62% on W, 30% on Se, 8% on Ti", "1.70: up, empty, 68% on W, 28% on Se", "0.04: down, filled, 66% on W, 29% on Se, 5% on Ti", "0.12: down, filled, 60% on W, 30% on Se, 11% on Ti", "0.24: down, filled, 61% on W, 30% on Se, 8% on Ti", "0.97: down, empty, 54% on W, 31% on Se, 15% on Ti", "2.00: down, empty, 72% on W, 23% on Se"], "r²SCAN+rVV10 with spin–orbit coupling": ["0.14: filled", "0.32: empty", "1.15: empty", "1.32: empty"]}, "charge_correction_eV": 0.75, "nearest_atoms": ["Ti 0.00 -0.99 -0.15", "Se 1.61 -1.81 1.58", "Se -1.61 -1.81 1.58", "Se 1.67 -1.90 -1.76", "Se -1.67 -1.90 -1.76", "Se 0.00 0.96 -1.71", "W 1.61 1.96 -0.13", "W -1.61 1.97 -0.13", "Se 3.19 1.00 1.59", "Se -3.19 1.00 1.59", "Se -1.60 3.78 1.60", "Se 1.60 3.78 1.60", "W 1.66 -3.76 -0.04", "W -1.66 -3.76 -0.04", "W 3.28 -0.88 -0.07", "W -3.28 -0.88 -0.07"]}, {"charge": -2, "method": "HSE06", "net_spin_μB": 0, "structure": "One Ti lies 0.08 Å along the normal and 0.07 Å sideways from a site of W, with 5 Se at 2.51 (×3) and 2.53 (×2) Å and 6 W at 3.16 (×2), 3.27 (×2) and 3.35 (×2) Å. A site of Se is empty, and around it W–W is 3.04 Å, against 3.29 Å in the perfect sheet. The two sites are 2.52 Å apart.", "Bader_charges_e": ["Ti +1.54"], "one_electron_levels_in_the_gap_eV": {"HSE06": ["0.07: filled, 68% on W, 27% on Se, 6% on Ti", "0.19: filled, 52% on W, 31% on Se, 17% on Ti", "0.31 (×2): filled, 56% on W, 30% on Se, 12% on Ti"], "r²SCAN+rVV10 with spin–orbit coupling": ["0.11 (×2): filled", "0.24 (×2): filled"]}, "charge_correction_eV": 3.03, "nearest_atoms": ["Ti 0.00 -0.92 -0.15", "Se -1.59 -1.86 1.57", "Se 1.59 -1.86 1.57", "Se 0.00 0.90 -1.88", "Se 1.64 -1.95 -1.74", "Se -1.64 -1.95 -1.74", "W 1.52 1.85 -0.14", "W -1.52 1.85 -0.14", "Se 3.14 0.93 1.57", "Se -3.14 0.93 1.57", "Se -1.57 3.68 1.59", "Se 1.57 3.68 1.59", "W 3.27 -0.96 -0.07", "W -3.27 -0.96 -0.07", "W -1.64 -3.83 -0.03", "W 1.64 -3.83 -0.03"]}], "lowest_neutral_shapes_of_the_search": [{"method": "r²SCAN+rVV10, roughly, in the small cell", "above_the_lowest_eV": 0.0, "net_spin_μB": 2, "structure": "One Ti lies 0.08 Å along the normal and 0.06 Å sideways from a site of W, with 5 Se at 2.50 (×2) and 2.52 (×3) Å and 6 W at 3.25 (×2), 3.31 (×2) and 3.37 (×2) Å. A site of Se is empty, and around it W–W is 3.15 Å, against 3.30 Å in the perfect sheet. The two sites are 2.52 Å apart."}, {"method": "r²SCAN+rVV10, roughly, in the small cell", "above_the_lowest_eV": 0.04, "net_spin_μB": 0, "structure": "One Ti lies 0.12 Å along the normal and 0.24 Å sideways from a site of W, with 5 Se at 2.45, 2.48 (×2) and 2.50 (×2) Å and 6 W at 3.12 (×2), 3.32 (×2) and 3.63 (×2) Å. A site of Se is empty, and around it W–W is 3.43 Å, against 3.30 Å in the perfect sheet. The two sites are 2.52 Å apart."}], "run_times": ["r²SCAN+rVV10 single point in our DFT code (48 atoms): 18 s on 4 vCPUs (AMD EPYC).", "r²SCAN+rVV10 rough relaxations of the search, up to eight in turn, in our DFT code, 17 runs (47 atoms): 69 to 2,216 s each on 4 vCPUs (AMD EPYC, Intel Xeon).", "relaxations with a learned potential, and not DFT (47 atoms): 7 s on one shared H100.", "relaxations with the learned potential PET-MAD, and not DFT (47 atoms): 99 s on 16 vCPUs (AMD EPYC).", "r²SCAN+rVV10 single point in our DFT code, 6 runs (107 to 108 atoms): 36 to 177 s each on 16 vCPUs (AMD EPYC, Intel Xeon).", "r²SCAN+rVV10 relaxation in our DFT code, 12 runs (107 atoms): 76 to 288 s each on 16 vCPUs (AMD EPYC, Intel Xeon).", "HSE06 single point in our DFT code (108 atoms): 14 s on one H200.", "HSE06 relaxation in our DFT code, 10 runs (107 atoms): 15 to 35 s each on one H200.", "HSE06 search for a lower electronic state in our DFT code, 4 runs (107 atoms): 47 to 71 s each on one H200.", "HSE06 search for a lower electronic state in our DFT code (107 atoms): 749 s on 32 vCPUs (AMD EPYC).", "r²SCAN+rVV10 search for a lower electronic state in our DFT code, 6 runs (107 atoms): 369 to 644 s each on 16 vCPUs (AMD EPYC, Intel Xeon).", "screened hybrid single point in our DFT code (108 atoms): 24 s on one H100.", "screened hybrid single point with a search for a lower electronic state in our DFT code, 4 runs (107 atoms): 45 to 125 s each on one H200.", "rev-vdW-DF2 single point in our DFT code (108 atoms): 27 s on 16 vCPUs (AMD EPYC).", "rev-vdW-DF2 relaxation with a search for a lower electronic state in our DFT code, 4 runs (107 atoms): 57 to 336 s each on 16 vCPUs (AMD EPYC, Intel Xeon).", "r²SCAN+rVV10 spin–orbit single point in our DFT code (108 atoms): 14 s on one H100.", "r²SCAN+rVV10 spin–orbit single point with a search for a lower electronic state in our DFT code, 4 runs (107 atoms): 20 to 81 s each on one H200."]}